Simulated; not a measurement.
{"formula": "Ti4MoN4", "space_group": "I4/m", "property": "plasma frequency and Fermi velocity", "method": {"name": "r²SCAN", "program": "The DFT code and BoltzTraP2 26.3.1", "known_error": "In our tests on 28 metals, its plasma frequencies missed the measured ones by 13% in the median and were mostly too high, most of all in the magnets Fe and FeSn, at 1.7 and 2.6 times the measured."}, "notes": ["BoltzTraP2 interpolated the bands from 791 irreducible k-points. The sums over the Fermi surface are at 300 K, without spin–orbit coupling. The plasma frequency is Drude's, unscreened. All electrons are taken to have one mean free path λ, which isn't calculated. Correlations that make electrons heavier are left out."], "structure": {"cell": {"a": 6.643, "c": 4.238}, "sites": [["Ti", "8h", 0.1948, 0.3969, 0], ["Mo", "2a", 0, 0, 0], ["N", "8h", 0.1027, 0.695, 0]], "relaxed_in": "r²SCAN", "starting_structure": "a calculated one from the Alexandria database"}, "values": {"plasma_frequency_eV": 3.56, "rms_fermi_velocity_1e5_m_per_s": 4.22, "resistivity_times_mean_free_path_1e-16_ohm_m2": 17.7, "lowest_plasma_frequency_eV": 2.45, "highest_plasma_frequency_eV": 4.0, "resistivity_times_mean_free_path_along_best_axis_1e-16_ohm_m2": 14.3, "resistivity_times_mean_free_path_along_worst_axis_1e-16_ohm_m2": 33.6}, "ground_state": {"method": "r²SCAN", "program": "dft", "energy_above_hull_meV_per_atom": 98, "magnetic_order": "none"}, "notes_on_the_results": {"notes": ["The plasma frequency is 4.00 eV in the ab plane and 2.45 along c, with a root mean square of 3.56. On their own k-mesh, these sums have 0.28 states per eV and atom at the Fermi level.", "The resistivity times λ is 14.3 × 10⁻¹⁶ Ω m² in the ab plane and 33.6 along c, with a harmonic mean of 17.7."]}, "run_times": {"this_property": ["r²SCAN single point with band energies (9 atoms, 500 k-points, bands at 112 k-points): 14 s on 4 vCPUs (AMD EPYC).", "r²SCAN single point with band energies, 4 runs (9 atoms, 500 k-points): from 7 s (bands at 352 k-points) to 11 s (bands at 320 k-points) on 16 vCPUs (AMD EPYC), summing to 35 s.", "BoltzTraP2, band interpolation and Boltzmann transport, 3 runs (9 atoms, 5 bands): from 4 s (112 irreducible k-points) to 6 s (791 irreducible k-points) on 4 vCPUs (AMD EPYC), summing to 15 s.", "Together these used 11 vCPU-minutes."]}}